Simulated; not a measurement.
{"material": "amorphous C₅₁H₂₀Si₁₆N₁₃ at 2.572 g/cm³", "family": "covalent amorphous films", "design": {"base": "C", "second": "H", "second_percent": 20, "third": "Si", "third_percent": 16, "fourth": "N", "fourth_percent": 13, "packing": 91}, "nominal_atomic_percent": {"C": 51.0, "H": 20.0, "N": 13.0, "Si": 16.0}, "method": "One cell of this glass, which learned potentials quenched from the melt and DFT then relaxed. One cell's values scatter about the glass's. Springs hindered gas molecules from forming while it was hot, and where there is Si they also hinder any O from bonding to C or H. The density is an input. So fast a quench leaves far more dangling bonds than a real film has, and the composition may really crystallise or unmix. VASP then calculated the cells in r²SCAN+rVV10 at one k-point, without spin. A cell counts as relaxed if no force is over 0.15 eV/Å. A learned potential proposes how the ions follow a strain or a field, and directions in which it slides are pinned. That can leave one cell's modulus a fifth too high. The moduli are Voigt's averages, an upper bound. Neighbours are counted within 0.4 Å of the sum of their covalent radii but not across four-membered rings, and their means are over the atoms other than hydrogen. The mean bond length averages each kind of bond's median, and leaves out bonds to hydrogen. The formation energy is from the elements' crystals and molecules, whose runs had their own cutoff and k-meshes, with no correction. The electrons' responses are plain r²SCAN's. The spectrum is of independent electrons on a finer mesh, with the empty bands raised by HSE06's shift. The index is at 633 nm, from ε∞ in a finite field, with that spectrum's dispersion. A defect's absorption can pull a cell's index below √ε∞.", "check_against_measurements": {"summary": "Against measurements on deposited films, at their measured densities, this method's mean error, and its root-mean-square error in a change, were: Young's modulus 15% high and 31% (9 cases, and 4 with no value); index 31% high and 76% (10 cases, and 7 with no value); dielectric constant κ 4% low and 23% (13 cases, and 1 with no value). Over amorphous materials of all sorts, they were 1% high and 2% for 50 bond lengths, and 1% high and 13% for 53 coordination numbers. The index did no better than predicting no change. No formation energy or thermal conductivity was compared.", "properties": {"Young's modulus": {"bar": "missed, with an error in a change of 31%, against a bar of 22% and 143% for predicting no change", "least_change_taken_as_resolved": "37%"}, "dielectric constant κ": {"bar": "missed, with an error in a change of 23%, against a bar of 15% and 40% for predicting no change", "least_change_taken_as_resolved": "27%"}, "mean bond length": {"bar": "missed, with an error in a change of 2.7% among films, against a bar of 2% and 22% for predicting no change", "least_change_taken_as_resolved": "4%"}, "mean coordination number": {"bar": "missed, with an error in a change of 13% (15% among films), against a bar of 10% and 69% for predicting no change", "least_change_taken_as_resolved": "17%"}}, "failed": {"refractive index": "an error in a change of 76%, against a bar of 3.5% and 18% for predicting no change"}}, "caution": "Some of these results are doubtful; see the notes after them.", "atoms_in_the_cell": {"C": 58, "H": 23, "N": 15, "Si": 18}, "density_g_per_cm3": 2.572, "youngs_modulus_gpa": 232.216, "mean_coordination": 3.484, "mean_bond_length_angstrom": 1.634, "formation_energy_ev_per_atom": 0.003, "pressure_gpa": 9.45, "bulk_modulus_gpa": 172.965, "shear_modulus_gpa": 90.977, "hse06_gap_between_levels_at_gamma_ev": 0.354, "failures": ["It gave no response to a field. Its ε∞ was very uneven or far too large, as a level in the gap can make it, and is left out."], "structure_from_the_learned_potential": {"cubic_cell_side_angstrom": 9.75, "positions_angstrom": {"C": [[6.493, 5.61, 1.203], [4.794, 5.491, 7.457], [0.86, 3.461, 3.178], [1.387, 2.107, 2.861], [9.409, 8.069, 3.61], [9.497, 3.493, 2.155], [2.571, 1.761, 2.326], [9.39, 1.174, 4.168], [4.054, 6.404, 4.751], [9.528, 5.38, 8.706], [5.291, 3.534, 0.467], [8.604, 5.883, 2.442], [7.415, 5.779, 0.099], [1.434, 3.344, 9.574], [9.235, 4.806, 1.528], [7.556, 6.752, 8.903], [4.592, 2.408, 4.582], [4.044, 1.319, 0.015], [9.142, 2.487, 4.859], [0.176, 3.564, 4.533], [7.026, 6.064, 4.96], [4.369, 2.548, 0.808], [9.139, 6.917, 3.084], [3.472, 2.771, 1.866], [6.857, 2.35, 5.813], [0.01, 3.027, 9.307], [3.64, 6.478, 7.376], [7.095, 5.91, 2.453], [9.422, 7.329, 7.295], [3.9, 2.262, 5.88], [1.942, 2.612, 7.443], [2.416, 2.395, 6.008], [1.908, 4.493, 2.816], [3.267, 4.076, 2.293], [0.352, 4.706, 5.363], [1.295, 5.643, 5.049], [8.649, 4.978, 0.158], [1.992, 5.558, 3.805], [8.787, 6.509, 8.174], [5.315, 4.77, 1.166], [1.139, 7.153, 7.193], [6.645, 3.11, 3.502], [8.193, 2.446, 5.963], [2.184, 3.899, 8.302], [4.67, 2.182, 6.96], [6.075, 1.747, 6.919], [6.091, 2.624, 4.609], [9.183, 1.976, 0.315], [3.104, 6.276, 3.665], [3.308, 7.025, 5.913], [3.979, 6.425, 2.516], [4.227, 5.044, 2.003], [1.705, 6.9, 5.781], [5.1, 6.883, 3.596], [6.404, 6.21, 3.621], [9.339, 2.197, 1.692], [8.925, 4.033, 8.708], [0.232, 1.196, 2.757]], "H": [[6.597, 1.837, 7.872], [0.851, 2.524, 7.385], [4.611, 4.58, 6.885], [4.407, 5.397, 5.023], [4.711, 1.256, 8.908], [5.746, 5.895, 7.123], [8.11, 6.065, 4.924], [6.052, 3.28, 2.626], [4.387, 1.595, 3.894], [8.587, 2.238, 6.951], [6.694, 6.844, 5.641], [4.167, 3.288, 4.101], [4.23, 2.389, 7.903], [2.15, 3.293, 5.444], [6.051, 3.337, 9.471], [7.181, 1.446, 1.664], [7.689, 3.348, 3.439], [9.548, 4.742, 6.293], [1.341, 7.677, 5.099], [3.25, 3.908, 8.569], [4.946, 5.19, 8.491], [6.741, 5.103, 5.402], [8.013, 3.74, 8.199]], "N": [[2.074, 6.16, 0.275], [2.42, 9.62, 4.484], [1.227, 0.114, 9.092], [6.278, 9.144, 0.528], [4.445, 9.435, 2.452], [5.027, 9.301, 5.151], [7.614, 9.177, 5.789], [7.011, 9.264, 3.22], [3.183, 9.326, 7.288], [5.695, 8.618, 7.703], [3.872, 8.179, 0.013], [0.554, 0.02, 6.504], [8.174, 9.544, 8.338], [1.957, 8.575, 1.923], [8.868, 9.095, 1.096]], "Si": [[3.461, 8.885, 5.642], [8.303, 9.397, 4.291], [2.227, 1.592, 9.073], [1.267, 0.925, 5.248], [1.571, 8.98, 7.651], [8.845, 8.99, 6.888], [2.839, 0.01, 2.816], [6.913, 8.464, 8.87], [4.124, 8.07, 8.095], [7.358, 0.005, 1.645], [4.649, 9.49, 0.76], [6.099, 9.651, 6.411], [0.373, 9.066, 2.23], [1.893, 5.812, 8.254], [1.313, 4.844, 1.051], [5.467, 8.731, 3.611], [9.314, 0.286, 9.496], [2.935, 7.344, 1.144]]}}, "structure_relaxed_by_dft": {"cubic_cell_side_angstrom": 9.75, "positions_angstrom": {"C": [[6.493, 5.614, 1.19], [4.804, 5.47, 7.437], [0.877, 3.462, 3.204], [1.404, 2.113, 2.858], [9.417, 8.045, 3.661], [9.48, 3.473, 2.184], [2.565, 1.765, 2.256], [9.405, 1.161, 4.2], [4.058, 6.385, 4.752], [9.515, 5.351, 8.713], [5.31, 3.535, 0.428], [8.62, 5.895, 2.414], [7.417, 5.747, 0.086], [1.438, 3.337, 9.578], [9.234, 4.781, 1.55], [7.556, 6.735, 8.907], [4.566, 2.448, 4.576], [4.058, 1.315, 9.746], [9.14, 2.496, 4.863], [0.172, 3.574, 4.546], [7.035, 6.138, 4.952], [4.39, 2.548, 0.774], [9.164, 6.907, 3.087], [3.482, 2.77, 1.826], [6.834, 2.402, 5.823], [9.741, 3.038, 9.335], [3.654, 6.463, 7.371], [7.113, 5.966, 2.42], [9.418, 7.287, 7.279], [3.876, 2.266, 5.87], [1.914, 2.612, 7.427], [2.392, 2.401, 5.997], [1.91, 4.492, 2.781], [3.285, 4.071, 2.287], [0.322, 4.731, 5.356], [1.294, 5.636, 5.037], [8.656, 4.949, 0.157], [1.98, 5.564, 3.784], [8.785, 6.482, 8.162], [5.334, 4.758, 1.15], [1.137, 7.123, 7.181], [6.62, 3.168, 3.503], [8.179, 2.444, 5.962], [2.176, 3.885, 8.313], [4.64, 2.185, 6.954], [6.056, 1.774, 6.922], [6.062, 2.687, 4.621], [9.163, 1.965, 0.334], [3.119, 6.241, 3.661], [3.309, 7.011, 5.912], [3.997, 6.412, 2.506], [4.242, 5.03, 1.995], [1.72, 6.884, 5.772], [5.103, 6.889, 3.593], [6.433, 6.281, 3.601], [9.374, 2.175, 1.703], [8.919, 3.998, 8.676], [0.274, 1.181, 2.801]], "H": [[6.57, 1.864, 7.886], [0.818, 2.548, 7.376], [4.616, 4.568, 6.846], [4.427, 5.386, 5.025], [4.723, 1.222, 8.889], [5.763, 5.888, 7.125], [8.118, 6.094, 4.957], [6.022, 3.298, 2.62], [4.378, 1.653, 3.858], [8.56, 2.128, 6.933], [6.703, 6.923, 5.632], [4.116, 3.337, 4.122], [4.185, 2.361, 7.899], [2.117, 3.283, 5.415], [6.059, 3.345, 9.415], [7.154, 1.471, 1.761], [7.662, 3.424, 3.438], [9.475, 4.818, 6.256], [1.357, 7.672, 5.096], [3.241, 3.892, 8.603], [4.939, 5.143, 8.469], [6.672, 5.185, 5.364], [8.0, 3.708, 8.166]], "N": [[2.088, 6.157, 0.264], [2.433, 9.626, 4.49], [1.245, 0.091, 9.117], [6.294, 9.152, 0.553], [4.447, 9.452, 2.467], [5.044, 9.301, 5.164], [7.621, 9.199, 5.822], [7.041, 9.219, 3.239], [3.202, 9.312, 7.292], [5.713, 8.617, 7.722], [3.898, 8.168, 0.026], [0.565, 0.006, 6.545], [8.194, 9.514, 8.362], [1.958, 8.548, 1.94], [8.873, 9.114, 1.123]], "Si": [[3.472, 8.879, 5.643], [8.326, 9.382, 4.327], [2.236, 1.582, 9.063], [1.272, 0.913, 5.287], [1.593, 8.956, 7.672], [8.855, 8.967, 6.904], [2.824, 0.029, 2.81], [6.926, 8.463, 8.895], [4.144, 8.058, 8.107], [7.364, 0.027, 1.677], [4.659, 9.497, 0.77], [6.105, 9.671, 6.435], [0.372, 9.047, 2.257], [1.939, 5.807, 8.242], [1.308, 4.844, 1.019], [5.475, 8.753, 3.623], [9.329, 0.285, 9.509], [2.943, 7.334, 1.149]]}}, "notes_on_the_results": {"known_limit": "A later test found that the cells of amorphous C₅₁H₂₀Si₁₆N₁₃ at 2.572 g/cm³ (a packing of 91) have partly unmixed. On average, C is 69% of the atoms in a cell's richer half and 27% in the other, where a random mix would give about 59% and 43%. The means over the cells may therefore depend on their size, and needn't be a uniform film's. "}, "run_times": ["melt and quenches on learned NEPs in LAMMPS, and an anneal on PET-MAD-S 1.6, 6 runs (114 to 116 atoms): 7,680 to 7,791 s each on 4 vCPUs (AMD EPYC).", "r²SCAN+rVV10 relaxation in VASP, 6 runs (114 to 116 atoms): 301 to 735 s each on 16 vCPUs (AMD EPYC, Intel Xeon).", "r²SCAN response to a field in VASP, with no result, 3 runs: 59 to 3,439 s each on 16 vCPUs (AMD EPYC).", "r²SCAN+rVV10 elastic constants in VASP, 6 runs (114 to 116 atoms): 540 to 908 s each on 16 vCPUs (AMD EPYC, Intel Xeon).", "HSE06 levels in VASP, 4 runs (114 to 116 atoms): 82 to 105 s each on 16 vCPUs (AMD EPYC, Intel Xeon).", "r²SCAN optical spectrum in VASP, 4 runs (114 to 116 atoms): 194 to 467 s each on 16 vCPUs (AMD EPYC, Intel Xeon).", "r²SCAN response to a field in VASP (114 atoms): 1,104 s on 16 vCPUs (AMD EPYC).", "r²SCAN+rVV10 force constants in VASP (114 atoms): 446 s on 16 vCPUs (AMD EPYC)."]}